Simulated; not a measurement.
{"formula": "Sr2AgIn8", "space_group": "P4/mmm", "property": "plasma frequency and Fermi velocity", "method": {"name": "r²SCAN", "program": "The DFT code and BoltzTraP2 26.3.1", "known_error": "In our tests on 28 metals, its plasma frequencies missed the measured ones by 13% in the median and were mostly too high, most of all in the magnets Fe and FeSn, at 1.7 and 2.6 times the measured."}, "notes": ["BoltzTraP2 interpolated the bands from 3150 irreducible k-points. The sums over the Fermi surface are at 300 K, without spin–orbit coupling. The plasma frequency is Drude's, unscreened. All electrons are taken to have one mean free path λ, which isn't calculated. Correlations that make electrons heavier are left out."], "structure": {"cell": {"a": 4.88, "c": 12.456}, "sites": [["Sr", "2g", 0, 0, 0.3102], ["Ag", "1a", 0, 0, 0], ["In", "2e", 0, 0.5, 0.5], ["In", "2h", 0.5, 0.5, 0.2993], ["In", "4i", 0, 0.5, 0.1248]], "relaxed_in": "r²SCAN", "starting_structure": "a calculated one from the Alexandria database"}, "values": {"plasma_frequency_eV": 5.51, "rms_fermi_velocity_1e5_m_per_s": 8.24, "resistivity_times_mean_free_path_1e-16_ohm_m2": 14.2, "lowest_plasma_frequency_eV": 4.67, "highest_plasma_frequency_eV": 5.89, "resistivity_times_mean_free_path_along_best_axis_1e-16_ohm_m2": 13.0, "resistivity_times_mean_free_path_along_worst_axis_1e-16_ohm_m2": 17.4}, "ground_state": {"method": "r²SCAN", "program": "dft", "energy_above_hull_meV_per_atom": 72, "magnetic_order": "none"}, "notes_on_the_results": {"notes": ["The plasma frequency is 5.89 eV in the ab plane and 4.67 along c, with a root mean square of 5.51. On their own k-mesh, these sums have 0.46 states per eV and atom at the Fermi level.", "The resistivity times λ is 13.0 × 10⁻¹⁶ Ω m² in the ab plane and 17.4 along c, with a harmonic mean of 14.2."]}, "run_times": {"this_property": ["r²SCAN single point with band energies (11 atoms, 144 k-points, bands at 40 k-points): 22 s on 4 vCPUs (AMD EPYC).", "r²SCAN single point with band energies, 11 runs (11 atoms, 144 k-points): from 13 s (bands at 84 k-points) to 82 s (bands at 1,575 k-points) on 16 vCPUs, summing to 7.0 min.", "BoltzTraP2, band interpolation and Boltzmann transport, 6 runs (11 atoms, 7 bands): from 6 s (40 irreducible k-points) to 77 s (3,150 irreducible k-points) on 4 vCPUs (Intel Xeon), summing to 2.1 min.", "Together these used 2.0 vCPU-hours."]}}